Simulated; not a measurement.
{"formula": "MnTiO4", "space_group": "P2_1/c", "property": "phonon spectrum", "method": {"name": "harmonic phonons by finite displacements in r²SCAN+U", "program": "The DFT code for the forces and phonopy 4.13 for the interpolation, with our own scripts for the force constants and sums", "known_error": "In our tests of r²SCAN on magnetic insulators, mostly with a U, the highest optical frequency at Γ, without any longitudinal shift, was typically 1% from the measured one and at worst 35% (17 crystals), and the entropy, which lacks the spins' part, up to 22% too low (4)."}, "notes": ["The force constants are from frozen waves at 8 distinct wavevectors, on a superlattice that is at least 9 Å across.", "The LO–TO splitting is from Born charges and ε∞ found by perturbation theory with PBEsol+U, on the crystal as relaxed in PBEsol+U, with a U of 3.9 eV on Mn, so the longitudinal modes and the highest frequency are less sure than the rest.", "On a superlattice under 10 Å across the displacements may be off by 5% or more, since it has few of the long waves on which they rest.", "The sums over the modes are given whether or not the crystal survives to each temperature, and leave out anharmonicity, thermal expansion and the spins' part.", "An instability between the calculated wavevectors could be missed, as could a weak one to a uniform strain.", "The Debye temperature is that of a Debye spectrum with the same mean frequency, and can lie far from the usual one, which rests on the sound waves.", "The dispersion's lines are in the reciprocal axes of the conventional cell, and run from Γ up to the wave that doubles the primitive cell. A point with * is interpolated, which is least sure for the lowest branches, and can make a real mode imaginary. At ζ = 0 the longitudinal modes have their shift for that direction. On a superlattice under 10 Å across, a low mode with * can be off by half or more, as one was in our test of HfVGe.", "Wavevectors q are in the reciprocal axes of the conventional cell.", "The remaining notes are on the crystal's structure and ground state.", "In our tests on oxides, the gap in r²SCAN with a U missed measured ones by 0.5 eV on average, and was about as often too wide as too narrow.", "r²SCAN+U can choose the wrong magnetic order, or give one to a crystal that really has none."], "structure": {"cell": {"a": 5.368, "b": 4.506, "c": 5.353, "beta": 113.8}, "sites": [["Mn", "2a", 0, 0, 0], ["Ti", "2d", 0.5, 0, 0.5], ["O", "4e", 0.1473, 0.2012, 0.3433], ["O", "4e", 0.3423, 0.6856, 0.6452]], "relaxed_in": "r²SCAN+U (U = 1.7 eV on Mn and 1.4 eV on Ti)", "starting_structure": "a calculated one from the Alexandria database"}, "values": {"has_imaginary_modes": false, "highest_frequency_cm-1": 804, "optical_frequencies_at_gamma_cm-1": [129, 135, 144, 147, 177, 212, 270, 306, 314, 315, 326, 339, 372, 373, 377, 423, 430, 432, 484, 496, 507, 511, 520, 526, 547, 549, 558, 583, 584, 639, 660, 677, 797], "frequencies_at_zone_boundary_cm-1": {"q = (1/2, 1/2, 1/2)": [99, 99, 137, 137, 176, 176, 197, 197, 292, 292, 309, 309, 311, 311, 313, 313, 375, 375, 417, 417, 441, 441, 505, 505, 518, 518, 538, 538, 574, 574, 586, 586, 667, 667, 765, 765], "q = (0, 1/2, 1/2)": [109, 109, 203, 203, 216, 216, 241, 241, 287, 287, 314, 314, 321, 321, 341, 341, 375, 375, 399, 399, 463, 463, 487, 487, 532, 532, 537, 537, 560, 560, 580, 580, 709, 709, 759, 759], "q = (1/2, 0, 0)": [109, 121, 153, 176, 185, 235, 246, 263, 266, 289, 294, 300, 330, 332, 341, 358, 371, 373, 398, 411, 446, 465, 479, 501, 523, 531, 535, 540, 553, 568, 611, 620, 707, 731, 737, 778], "q = (0, 0, 1/2)": [132, 132, 160, 160, 217, 217, 270, 270, 281, 281, 302, 302, 312, 312, 339, 339, 376, 376, 407, 407, 462, 462, 478, 478, 526, 526, 542, 542, 568, 568, 617, 617, 713, 713, 755, 755], "q = (0, 1/2, 0)": [148, 148, 162, 162, 193, 193, 256, 256, 277, 277, 287, 287, 302, 302, 339, 339, 390, 390, 410, 410, 469, 469, 508, 508, 515, 515, 526, 526, 539, 539, 602, 602, 709, 709, 791, 791], "q = (1/2, 1/2, 0)": [149, 149, 182, 182, 212, 212, 240, 240, 281, 281, 309, 309, 331, 331, 338, 338, 372, 372, 402, 402, 464, 464, 485, 485, 517, 517, 546, 546, 553, 553, 586, 586, 718, 718, 752, 752], "q = (1/2, 0, 1/2)": [153, 153, 185, 185, 194, 194, 264, 264, 275, 275, 310, 310, 322, 322, 341, 341, 390, 390, 415, 415, 461, 461, 471, 471, 511, 511, 525, 525, 575, 575, 602, 602, 702, 702, 792, 792]}, "dispersion_cm-1": {"(ζ, 0, 0)": {"ζ = 0": [0, 0, 0, 129, 137, 144, 147, 191, 212, 276, 306, 314, 315, 326, 345, 373, 374, 423, 426, 432, 484, 496, 504, 507, 520, 526, 537, 547, 549, 583, 584, 639, 660, 677, 729, 797], "ζ = 1/4*": [81, 93, 140, 156, 165, 173, 185, 225, 254, 277, 281, 289, 333, 350, 352, 357, 362, 397, 420, 425, 468, 491, 494, 509, 512, 519, 536, 540, 551, 577, 593, 633, 683, 706, 734, 790], "ζ = 1/2": [109, 121, 153, 176, 185, 235, 246, 263, 266, 289, 294, 300, 330, 332, 341, 358, 371, 373, 398, 411, 446, 465, 479, 501, 523, 531, 535, 540, 553, 568, 611, 620, 707, 731, 737, 778]}, "(0, ζ, 0)": {"ζ = 0": [0, 0, 0, 132, 135, 144, 177, 196, 218, 270, 309, 314, 315, 339, 361, 372, 377, 416, 430, 432, 449, 485, 496, 507, 511, 526, 529, 547, 558, 583, 583, 639, 660, 677, 742, 797], "ζ = 1/4*": [94, 125, 138, 155, 156, 183, 187, 221, 248, 266, 283, 302, 309, 342, 350, 358, 379, 413, 417, 436, 448, 470, 500, 513, 516, 518, 530, 545, 552, 554, 569, 632, 687, 698, 761, 800], "ζ = 1/2": [148, 148, 162, 162, 193, 193, 256, 256, 277, 277, 287, 287, 302, 302, 339, 339, 390, 390, 410, 410, 469, 469, 508, 508, 515, 515, 526, 526, 539, 539, 602, 602, 709, 709, 791, 791]}, "(0, 0, ζ)": {"ζ = 0": [0, 0, 0, 129, 144, 147, 156, 192, 212, 275, 306, 314, 315, 326, 340, 373, 375, 423, 426, 432, 484, 496, 499, 507, 520, 526, 547, 549, 550, 581, 584, 639, 660, 677, 720, 797], "ζ = 1/4*": [81, 94, 150, 164, 170, 181, 203, 213, 237, 274, 292, 307, 322, 334, 354, 362, 363, 399, 417, 422, 477, 487, 489, 506, 509, 521, 535, 545, 564, 577, 595, 634, 689, 697, 726, 788], "ζ = 1/2": [132, 132, 160, 160, 217, 217, 270, 270, 281, 281, 302, 302, 312, 312, 339, 339, 376, 376, 407, 407, 462, 462, 478, 478, 526, 526, 542, 542, 568, 568, 617, 617, 713, 713, 755, 755]}}, "density_of_states": {"bin_width_cm-1": 50, "percent_of_modes": [0, 1, 5, 8, 8, 8, 12, 8, 6, 9, 13, 8, 2, 2, 4, 5, 0]}, "mean_frequency_cm-1": 411, "mean_frequency_by_element_cm-1": {"Mn": 324, "Ti": 277, "O": 466}, "debye_temperature_of_the_mean_frequency_K": 788, "widest_gap_cm-1": 21, "branch_groups": [{"branches": 32, "range_cm-1": [0, 639], "kinetic_energy_percent": {"O": 64, "Mn": 18, "Ti": 18}}, {"branches": 4, "range_cm-1": [660, 804], "kinetic_energy_percent": {"O": 91}}], "zero_point_energy_meV_per_atom": 76.4, "vibrational_free_energy_meV_per_atom": {"50 K": 76, "100 K": 76, "200 K": 70, "298 K": 58, "600 K": -12, "1000 K": -160}, "vibrational_entropy_J_per_K_mol_atoms": {"50 K": 0.4, "100 K": 2.3, "200 K": 8.5, "298 K": 14.8, "600 K": 29.2, "1000 K": 41.3}, "isochoric_heat_capacity_J_per_K_mol_atoms": {"50 K": 1.1, "100 K": 5.2, "200 K": 13.2, "298 K": 17.9, "600 K": 22.8, "1000 K": 24.1}, "isochoric_specific_heat_at_298_K_J_per_g_K": 0.644, "mean_on_site_force_constant_N_per_m": {"Mn": 411, "Ti": 277, "O": 231}, "rms_displacement_along_one_axis_at_298_K_Å": {"Mn": 0.053, "Ti": 0.066, "O": 0.067}, "rms_displacement_along_one_axis_at_0_K_Å": {"Mn": 0.034, "Ti": 0.041, "O": 0.052}, "rms_displacement_by_axis_at_298_K_Å": {"Mn": {"a": 0.052, "b": 0.054, "c": 0.053}, "Ti": {"a": 0.067, "b": 0.069, "c": 0.066}, "O": {"a": 0.067, "b": 0.07, "c": 0.068}}}, "ground_state": {"method": "r²SCAN+U", "program": "dft", "energy_above_hull_meV_per_atom": 18, "magnetic_order": "antiferromagnetic"}, "notes_on_the_results": {"notes": ["The optical frequencies at Γ are without the shift of the longitudinal modes, which takes none above the highest.", "The zone's boundary is listed only where a wave doubles the cell. The softest mode there has 88% of its kinetic energy on Ti. Ti moves furthest.", "The forces are those of its calculated antiferromagnetic order at 0 K."]}, "run_times": {"this_property": ["r²SCAN+U single point, 61 runs (spin-polarised): from 27 s (24 atoms, 120 k-points) to 5.5 min (48 atoms, 60 k-points) on 16 vCPUs, summing to 96 min.", "r²SCAN+U single point, 22 runs (spin-polarised): from 4 s (24 atoms, 120 k-points) to 6 s (48 atoms, 60 k-points) on one H100 GPU, summing to 1.8 min.", "r²SCAN+U single point, 8 runs (24 atoms, 120 k-points, spin-polarised): 80 s to 5.7 min each on 4 vCPUs, summing to 20 min.", "PBEsol+U single point, 2 runs (24 atoms, spin-polarised): 12 s (50 k-points) and 22 s (160 k-points) on 4 vCPUs.", "PBEsol+U single point (24 atoms, 192 k-points, spin-polarised): 4 s on one H100 GPU.", "PBEsol+U relaxation (24 atoms, 105 k-points, spin-polarised, 5 steps): 11 s on 16 vCPUs (AMD EPYC).", "PBEsol+U single point with band energies (24 atoms, 160 k-points, bands at 179 k-points, spin-polarised): 31 s on 16 vCPUs (AMD EPYC).", "PBEsol+U single point with band energies (24 atoms, 160 k-points, bands at 5 k-points, spin-polarised): 3 s on one H100 GPU.", "PBEsol+U DFPT permittivity and Born charges with their ground state (24 atoms, 96 k-points, 720-point k-mesh for the field's response in a reduced basis, spin-polarised): 12 min on 32 vCPUs (Intel Xeon).", "phonopy, phonon spectrum and thermal properties from given force constants (12 atoms): 6 s on 4 vCPUs (AMD EPYC).", "phonopy, phonon density of states from given force constants (12 atoms): 3 s on 4 vCPUs (AMD EPYC).", "phonopy, phonon dispersion from given force constants (12 atoms): 3 s on 4 vCPUs (AMD EPYC).", "Together these used 34 vCPU-hours and 1.9 min of an H100."]}}